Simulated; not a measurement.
{"formula": "Ag7PbP3S12", "space_group": "P2_1/c", "property": "the band gap in LAK, TASK, mTASK or HLE17, semilocal stand-ins for a hybrid", "method": {"name": "a meta-GGA made for gaps, starting from the crystal as relaxed in r²SCAN", "program": "VASP 6.6.1", "settings": {"functional": "mTASK"}, "run_in": "mTASK", "in_general": "Each meta-GGA is self-consistent on the ground state's structure and magnetic order, without spin–orbit coupling. Against measured gaps, our mean signed errors for s–p semiconductors and for insulators over 4.5 eV were: TASK +0.1 and −0.5 eV, mTASK +0.4 and +0.5, LAK −0.2 and −2.4, HLE17 −0.3 and −1.7, and r²SCAN −0.6 and −2.5. All were low for oxides with empty d shells, and TASK averaged −0.7 in oxides and fluorides. VASP gives the levels, and our own scripts find the band edges. Any check in GPAW calls Libxc through a wrapper of our own for LAK and HLE17, and makes some of its PAW files afresh.", "caveats": ["With Tl, Pb or Bi, mTASK's gaps lay 1.0 eV over the measured ones on average in our six tests, partly for want of spin–orbit coupling."]}, "notes": ["With Tl, Pb or Bi, mTASK's gaps lay 1.0 eV over the measured ones on average in our six tests, partly for want of spin–orbit coupling."], "structure": {"cell": {"a": 10.866, "b": 9.927, "c": 21.347, "beta": 118.97}, "sites": [["Ag", "4e", 0.0213, 0.1072, 0.4258], ["Ag", "4e", 0.0361, 0.6094, 0.5681], ["Ag", "4e", 0.3239, 0.1137, 0.2434], ["Ag", "4e", 0.3332, 0.7075, 0.0838], ["Ag", "4e", 0.356, 0.6378, 0.916], ["Ag", "4e", 0.3821, 0.5143, 0.5302], ["Ag", "4e", 0.3841, 0.1026, 0.7549], ["Pb", "4e", 0.0722, 0.5371, 0.2865], ["P", "4e", 0.0282, 0.7447, 0.4172], ["P", "4e", 0.3135, 0.7476, 0.7311], ["P", "4e", 0.3342, 0.2489, 0.4052], ["S", "4e", 0.0852, 0.2468, 0.6923], ["S", "4e", 0.1083, 0.2467, 0.0433], ["S", "4e", 0.1207, 0.2358, 0.3521], ["S", "4e", 0.1408, 0.5637, 0.4355], ["S", "4e", 0.1756, 0.6041, 0.9597], ["S", "4e", 0.1995, 0.7117, 0.7831], ["S", "4e", 0.241, 0.5824, 0.1673], ["S", "4e", 0.2848, 0.5898, 0.6609], ["S", "4e", 0.3802, 0.0683, 0.871], ["S", "4e", 0.4095, 0.2449, 0.0131], ["S", "4e", 0.4271, 0.0943, 0.3783], ["S", "4e", 0.48, 0.2404, 0.1949]], "relaxed_in": "r²SCAN", "starting_structure": "a measured one from the Crystallography Open Database"}, "values": {"band_gap_in_mTASK_in_eV": 2.88, "excess_of_the_least_direct_gap_over_the_band_gap_in_mTASK_in_eV": 0}, "notes_on_the_results": {"notes": ["Band gap in mTASK, by VASP, on the structure that r²SCAN gave: 2.88 eV, direct, at the zone-boundary point k = (0.5, 0, 0). Here k is in the reciprocal axes of the conventional cell.", "Band gap in r²SCAN itself, by our DFT code in the ground state: 2.03 eV, direct, at the zone-boundary point k = (0.5, 0, 0)."]}, "run_times": {"this_calculation": ["VASP, mTASK ground state and band-edge search (92 atoms, 8 k-points): 4.5 h on 60 vCPUs (Intel Xeon)."]}}